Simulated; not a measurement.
{"defect": "interstitial H", "place": "2.0 Å into the Al₀.₂₅Ga₀.₇₅N from interface 2, the N face, (000-1), of Al₀.₂₅Ga₀.₇₅N under Si₃N₄", "stack": "Si₃N₄ on the polar faces of Al₀.₂₅Ga₀.₇₅N", "series": ["interstitial H in a stack of Si₃N₄ on the polar faces of Al₀.₂₅Ga₀.₇₅N, by its depth at interface 2, the N face, (000-1), of Al₀.₂₅Ga₀.₇₅N under Si₃N₄"], "model": "The clean cell has 292 atoms and is 11.5 × 11.5 Å in the plane. It repeats 12 Å of Al₀.₂₅Ga₀.₇₅N and 11 Å of amorphous Si₃N₄, with no vacuum. In the plane the Al₀.₂₅Ga₀.₇₅N has r²SCAN's lattice constant of GaN (a = 3.184 Å). About a quarter of each plane's cations are Al, at random, but its band edges are an ordered alloy's. The film is one small network of about 3.0 g/cm³, which stands in for the glass. 10% of its atoms are H, which its band edges and permittivity leave out. Interface 1 has ten Ga–N and three Al–N bonds to the film. Interface 2 has seven N–Si bonds to the film, with three threefold N atoms left unbonded to it. Both faces' bonding was chosen by counting electrons, to fill every bond and to offset the crystal's polarisation. In r²SCAN the highest filled level, which lies mostly on N in the film, is 0.5 eV over the channel's valence edge. The cell has one twofold N atom, five fourfold N atoms and one fivefold Si atom. The cell has the bonds of a model of Si₃N₄ on the polar faces of GaN. That is one of 48 networks that were annealed by switching bonds under a model of springs, with 21 H atoms on chosen sorts of site. The learned potential PET-MAD relaxed the lowest, and r²SCAN chose among eight for a low energy, a clean gap, a small field in the channel and a usual density. The cell was aged until 47 anneals and pushes with PET-MAD proposed nothing that r²SCAN put 0.01 eV lower. r²SCAN then relaxed its atoms and its period. A real interface has many local structures, and this is only one.", "method": "Plane-wave PAW DFT in our DFT code, with waves that fade out about a cutoff of 510 eV and end at 561, the one k-point (¼, ¼, ¼) and 0.01 eV of Gaussian smearing. The meta-GGA r²SCAN and the screened hybrid HSE06 each relaxed all the atoms, at a fixed lattice. The learned potential PET-MAD, which knows no charge, relaxed 66 starts near this site and proposed 28 forms. Rough neutral single points, and then the relaxed states' orbitals, suggested which charges could be stable with the Fermi level between about 0.0 and 4.0 eV on HSE06's scale below. No charge past ±4 was tried, nor past ±2 in a cell that differs from the clean one only by an O atom or an added H. r²SCAN relaxed the likeliest forms, and some that were built by rule, with the charge +1, 0 or −1. In each charge that it held, it also relaxed any new form among the lowest two that another learned potential found from those forms and 32 or more distortions. That search had two rounds, whose starts and forms are counted together, repeats included. The second had more and other distortions, and handed up to twice as many forms to r²SCAN. HSE06 relaxed the lowest of them and further starts, with the charge +1, 0 or −1. Each charge's lowest state was then solved again, in every functional, with a free spin and a search for lower electronic states. A charge counts only if it stays at the defect. Its periodic images are removed by this study's own solution of Komsa and Pasquarello's model, with a Gaussian charge and a fitted dipole between layers of calculated permittivity, lined up at the far atoms. As a check, HSE06 relaxed each state again in a cell of twice the area, without that search. A layer's band edges are calculated apart, in the same functional on a k-mesh, and lined up by the potential at its inner atoms. They are the bulk material's, and lack a thin layer's confinement, though a monolayer's are those of the lone sheet. A crystal's have r²SCAN's shift from spin–orbit coupling, which nothing else has, and a glass's lie in the tails of its bands. No energy has vibrations or temperature.", "known_errors": "Against 10 measured levels of dangling bonds at Si and SiC under SiO₂, HSE06 was 0.58 eV off on average (28% of the gap). That failed our check, as it did no better between like cases than predicting no change. On Si its +1/0 levels were on average 0.31 eV too low (28%), and its 0/−1 levels 0.13 eV too high (12%). On SiC those of a C adatom over a second-layer C, which may not be the measured centre, were 2.01 eV too high (62%). On the hollow site, which was tried afterwards, its +1/0 level was 0.43 eV too low (13%), and its 0/−1 level 0.92 eV too high (28%). Against 46 measured levels of main-group defects in bulk crystals, placed in the middle of such stacks' channels, HSE06 gave a value for 43, and was 0.13 eV off on average (7% of the gap). That missed our marks, but beat predicting no change between like cases. Against 24 measured levels of transition metals placed likewise, HSE06 was 0.18 eV off on average (13% of the gap). That passed our check. Against 9 measured levels in insulators, which are less surely assigned, HSE06 gave a value for 7, and was 0.54 eV off on average (8% of the insulator's calculated gap), mostly too low. That missed our marks, but beat predicting no change between like cases. Against 36 measured valence offsets at insulators, HSE06 was 0.73 eV off on average (36% of their size), mostly too low. That missed our marks, but beat predicting no change between like cases. HSE06's isotropic hyperfine couplings were a median of 22% from 9 measured ones. That missed our marks, but beat predicting no change between like cases. This stack's HSE06 barrier for holes from Al₀.₂₅Ga₀.₇₅N into amorphous Si₃N₄, at its (0001) face, is 0.83 eV (19% of the latter layer's calculated gap) under one laboratory's measurement. This stack's HSE06 barrier for electrons from Al₀.₂₅Ga₀.₇₅N into amorphous Si₃N₄, at its (0001) face, is 0.70 eV (94%) over one laboratory's measurement. At the nitride's K centre (a dangling bond on Si with three N behind it), HSE06 had the neutral's spin on that Si, as measured, at 6 of 6 sites, and the measured negative U at 2 of 6 sites (with no value at 1). The mean of its two levels was 1.22 eV too low (27% of the gap). This is no independent check. A 4×4 k-mesh moved r²SCAN's formation energies of seven defects by up to 0.03 eV (about 1%) in a stack on Si that is 12 Å wide, and a Si vacancy's by 0.18 eV (about 5%) in one of 11 Å. The search for forms had one round unless the method says two, and it can miss a lower one, above all in a glass. After one round, a harder search put some charge over 0.1 eV lower in r²SCAN in 18 of 70 random defects, by 0.55 eV on average (19% of those formation energies) and up to 1.3. After two, a third round did so in 8 of 50 others, by 0.47 eV on average (23% of those formation energies) and up to 1.0. A state with fewer than two unpaired electrons had our DFT code's light search for lower electronic states, and its standard one lowered none of 180 such states. In 139 defects, VASP's r²SCAN levels on the same structures differed by 0.02 eV on average (0.8% of the first layer's HSE06 gap).", "notes": ["In HSE06 the valence band of amorphous Si₃N₄ reaches into the gap of Al₀.₂₅Ga₀.₇₅N, to 0.46 eV, so a level or a Fermi level under that lies in that band.", "At a level outside the gap of Al₀.₂₅Ga₀.₇₅N, one of the two charges would in time give its carrier to those bands. It stays at the defect here, since this thin cell's gap is wider or its own atoms hold it."], "conventions": "Edges, levels and orbitals count from each functional's own valence edge of Al₀.₂₅Ga₀.₇₅N, where that layer comes nearest to the defect. A formation energy has the Fermi level there, and exchanges atoms with H₂ molecules. Atoms keep their numbers in the clean stack. The near atoms' places count from the defect's centre, with z across the layers. Each is at its periodic image nearest that, so a bond may cross the cell's edge. An IAO charge is an atom's charge in our DFT code's intrinsic atomic orbitals. A distortion includes any shift of whole layers against each other, which so small a cell can exaggerate.", "band_edges_eV": {"HSE06": {"Al₀.₂₅Ga₀.₇₅N": {"valence": 0.0, "conduction": 3.72}, "amorphous Si₃N₄": {"valence": 0.46, "conduction": 4.91}}, "HISS": {"Al₀.₂₅Ga₀.₇₅N": {"valence": 0.0, "conduction": 4.6}, "amorphous Si₃N₄": {"valence": 0.42, "conduction": 5.69}}, "TASK": {"Al₀.₂₅Ga₀.₇₅N": {"valence": 0.0, "conduction": 3.68}, "amorphous Si₃N₄": {"valence": 0.54, "conduction": 5.05}}, "r²SCAN": {"Al₀.₂₅Ga₀.₇₅N": {"valence": 0.0, "conduction": 2.9}, "amorphous Si₃N₄": {"valence": 0.55, "conduction": 4.1}}, "G₀W₀ from HSE06, in the bulk crystal, on HSE06's scale, with no like correction to the defect's levels": {"known_error": "G₀W₀'s edges aren't shown to be better than the hybrids'. It has no vertex terms or vibrations, its gap of Si is 1.41 eV, or 26% over the 1.12 measured at room temperature, and a start from r²SCAN made seven crystals' gaps 6 to 15% narrower.", "Al₀.₂₅Ga₀.₇₅N": {"valence": -0.83, "conduction": 3.66}}}, "lowest held charges as the Fermi level rises through the gap of Al₀.₂₅Ga₀.₇₅N": {"HSE06": ["+1", "−1"], "HISS": ["+1", "−1"], "TASK": ["+1", "−1"], "r²SCAN": ["+1", "−1"]}, "charge_transition_levels": [{"charges": "+1/0", "eV": {"HSE06": 4.5, "HISS": 5.09, "TASK": 4.08, "r²SCAN": 3.75}, "against Al₀.₂₅Ga₀.₇₅N": {"over the conduction edge": ["HSE06", "HISS", "TASK", "r²SCAN"]}, "in_HSE06": {"both_charges_can_be_the_lowest": false, "mass_weighted_distortion_angstrom_root_u": 2.6, "note": "The two charges differ in their bonds, so the distortion and any relaxation energy include that rebonding, which may have a barrier.", "from the edges of Al₀.₂₅Ga₀.₇₅N, eV": {"over_valence": 4.5, "under_conduction": -0.78}, "from the edges of amorphous Si₃N₄, eV": {"over_valence": 4.04, "under_conduction": 0.4}, "eV in a cell of twice the area": 4.5}}, {"charges": "+1/−1", "eV": {"HSE06": 3.17, "HISS": 3.62, "TASK": 2.72, "r²SCAN": 2.56}, "against Al₀.₂₅Ga₀.₇₅N": {"in the gap": ["HSE06", "HISS", "TASK", "r²SCAN"]}, "in_HSE06": {"both_charges_can_be_the_lowest": true, "mass_weighted_distortion_angstrom_root_u": 3.7, "note": "The two charges differ in their bonds, so the distortion and any relaxation energy include that rebonding, which may have a barrier.", "from the edges of Al₀.₂₅Ga₀.₇₅N, eV": {"over_valence": 3.17, "under_conduction": 0.55}, "from the edges of amorphous Si₃N₄, eV": {"over_valence": 2.71, "under_conduction": 1.74}, "eV in a cell of twice the area": 3.17}}, {"charges": "0/−1", "eV": {"HSE06": 1.84, "HISS": 2.14, "TASK": 1.35, "r²SCAN": 1.37}, "against Al₀.₂₅Ga₀.₇₅N": {"in the gap": ["HSE06", "HISS", "TASK", "r²SCAN"]}, "in_HSE06": {"both_charges_can_be_the_lowest": false, "mass_weighted_distortion_angstrom_root_u": 1.6, "from the edges of Al₀.₂₅Ga₀.₇₅N, eV": {"over_valence": 1.84, "under_conduction": 1.88}, "from the edges of amorphous Si₃N₄, eV": {"over_valence": 1.38, "under_conduction": 3.07}, "at the fixed atoms of charge 0": {"vertical_level_eV": 3.05, "relaxation_energy_eV": 1.21}, "at the fixed atoms of charge −1": {"vertical_level_eV": 1.02, "relaxation_energy_eV": 0.82}, "eV in a cell of twice the area": 1.84}}], "U = E(q+1) + E(q−1) − 2E(q), in eV, by q": {"0": {"HSE06": -2.66, "HISS": -2.96, "TASK": -2.74, "r²SCAN": -2.38}}, "charge_states": [{"charge": "+1", "formation_energy_eV": {"HSE06": -1.85, "HISS": -2.27, "r²SCAN": -1.21}, "in_HSE06": {"net_spin_moment_mu_B": 0, "atoms": [{"atom": "H293", "bonds_angstrom": {"N1": 1.02}, "iao_charge": 0.26}], "new_bonds_angstrom": {"N1–H293": 1.02}, "largest_move_of_a_host_atom_angstrom": {"within 5 Å": 0.13, "beyond": 0.03}, "included_correction_for_periodic_images_eV": 0.12, "near_atoms_angstrom": {"H293": [1.45, 0.39, 0.08], "N1": [1.56, 0.4, -0.93], "Al16": [0.25, 1.75, -0.66], "Al22": [1.19, -1.42, -0.61], "Al30": [-1.86, -0.53, -0.68], "N31": [0.31, 1.71, 1.26], "N15": [-0.55, -1.82, -1.2], "N37": [1.24, -1.4, 1.3], "N45": [-1.87, -0.56, 1.23], "N9": [-1.35, 1.18, -1.54], "Ga46": [1.63, 0.42, 2.05], "Ga54": [-1.45, 1.21, 1.95], "Ga60": [-0.56, -1.85, 1.93], "H162": [-0.65, -1.86, -2.22], "Ga17": [3.41, 0.9, -0.56], "N2": [0.67, 3.52, -1.17], "N6": [2.51, -2.61, -1.19]}}, "change of HSE06's formation energy in a cell of twice the area, eV": 0.0, "higher_forms_without_the_electronic_search": {"r²SCAN": [{"eV_higher": 0.53, "net_spin_moment_mu_B": 0, "new_bonds_angstrom": {"Al16–N274": 2.08, "N31–H293": 1.01}, "broken_bonds_angstrom": {"Al16–N31": 3.18}}, {"eV_higher": 0.59, "net_spin_moment_mu_B": 0, "new_bonds_angstrom": {"N37–H293": 1.02}, "broken_bonds_angstrom": {"Al22–N37": 3.03}}, {"eV_higher": 0.88, "net_spin_moment_mu_B": 0, "new_bonds_angstrom": {"N31–H293": 1.02, "Ga46–H293": 1.9}, "broken_bonds_angstrom": {"N31–Ga46": 2.81}}]}}, {"charge": "0", "formation_energy_eV": {"HSE06": 2.65, "HISS": 2.83, "r²SCAN": 2.54}, "in_HSE06": {"net_spin_moment_mu_B": 1, "atoms": [{"atom": "H293", "bonds_angstrom": {"Al16": 1.794, "Al22": 1.87, "Al30": 1.938}, "bond_angles_degrees": [106.0, 106.0, 115.4], "iao_charge": -0.1}, {"atom": "N1", "bonds_angstrom": {"Al22": 1.847, "Al16": 1.859, "Ga17": 1.898}, "bond_angles_degrees": [110.5, 112.7, 113.4], "iao_charge": -0.9, "iao_charge_in_the_clean_stack": -1.07}], "new_bonds_angstrom": {"Al16–H293": 1.79, "Al22–H293": 1.87, "Al30–H293": 1.94}, "largest_move_of_a_host_atom_angstrom": {"within 5 Å": 0.18, "beyond": 0.04}, "hirshfeld_spins": {"N1": 0.39, "H293": 0.2}, "hyperfine_couplings_MHz": [{"atom": "H293", "isotope": "H-1", "isotropic": 682.3, "principal_values": [676.8, 683.9, 686.4]}, {"atom": "N1", "isotope": "N-14", "isotropic": 14.8, "principal_values": [-7.7, -7.3, 59.5]}, {"atom": "Al16", "isotope": "Al-27", "isotropic": -23.8, "principal_values": [-26.1, -24.9, -20.3]}, {"atom": "Al30", "isotope": "Al-27", "isotropic": -20.7, "principal_values": [-24.4, -24.3, -13.4]}], "localised_orbitals": [{"eV": 2.73, "spin": "down", "filling": 0.0, "share_on_the_near_atoms": 0.87, "largest_shares": {"N1": 0.35, "H293": 0.29}}], "included_correction_for_periodic_images_eV": 0.0, "near_atoms_angstrom": {"H293": [0.0, 0.0, 0.0], "Al16": [0.3, 1.65, -0.64], "Al22": [1.18, -1.32, -0.6], "Al30": [-1.76, -0.51, -0.64], "N1": [1.59, 0.4, -1.13], "N31": [0.32, 1.77, 1.29], "N15": [-0.55, -1.88, -1.24], "N37": [1.26, -1.42, 1.33], "N45": [-1.88, -0.57, 1.28], "N9": [-1.37, 1.2, -1.57], "Ga46": [1.62, 0.42, 1.95], "Ga54": [-1.43, 1.22, 1.95], "Ga60": [-0.54, -1.85, 1.94], "H162": [-0.67, -1.93, -2.25], "Ga17": [3.33, 0.87, -0.54], "N2": [0.68, 3.49, -1.16], "N6": [2.5, -2.59, -1.16]}}, "change of HSE06's formation energy in a cell of twice the area, eV": 0.0, "higher_forms_without_the_electronic_search": {"r²SCAN": [{"eV_higher": 0.09, "net_spin_moment_mu_B": 1, "new_bonds_angstrom": {"N31–H293": 1.07, "Ga46–H293": 1.8}, "broken_bonds_angstrom": {"N31–Ga46": 2.86}}]}}, {"charge": "−1", "formation_energy_eV": {"HSE06": 4.49, "HISS": 4.97, "r²SCAN": 3.91}, "in_HSE06": {"net_spin_moment_mu_B": 0, "atoms": [{"atom": "H293", "bonds_angstrom": {"Al30": 1.662, "Al16": 1.741, "Al22": 1.932}, "bond_angles_degrees": [101.8, 108.2, 112.8], "iao_charge": -0.29}], "new_bonds_angstrom": {"Al16–H293": 1.74, "Al22–H293": 1.93, "Al30–H293": 1.66}, "largest_move_of_a_host_atom_angstrom": {"within 5 Å": 0.31, "beyond": 0.08}, "localised_orbitals": [{"eV": 1.34, "spin": "both", "filling": 1.0, "share_on_the_near_atoms": 0.83, "largest_shares": {"N1": 0.44, "H293": 0.17}}], "included_correction_for_periodic_images_eV": 0.12, "near_atoms_angstrom": {"H293": [-0.23, -0.01, 0.04], "Al16": [0.32, 1.5, -0.63], "Al22": [1.14, -1.23, -0.58], "Al30": [-1.69, -0.5, -0.59], "N1": [1.68, 0.4, -1.16], "N31": [0.32, 1.76, 1.32], "N37": [1.24, -1.42, 1.35], "N15": [-0.55, -1.91, -1.26], "N45": [-1.94, -0.59, 1.35], "N9": [-1.39, 1.22, -1.62], "Ga46": [1.62, 0.43, 1.92], "Ga54": [-1.43, 1.2, 1.95], "Ga60": [-0.56, -1.84, 1.95], "H162": [-0.68, -1.96, -2.27], "Ga17": [3.34, 0.87, -0.57], "N2": [0.68, 3.46, -1.15], "N6": [2.48, -2.57, -1.12]}}, "change of HSE06's formation energy in a cell of twice the area, eV": 0.0, "higher_forms_without_the_electronic_search": {"HSE06": [{"eV_higher": 0.04, "net_spin_moment_mu_B": 0, "new_bonds_angstrom": {"Al16–H293": 1.84, "Ga25–H293": 1.63}, "broken_bonds_angstrom": {"N9–Ga25": 2.46}}], "r²SCAN": [{"eV_higher": 0.07, "net_spin_moment_mu_B": 0, "new_bonds_angstrom": {"Ga25–H293": 1.67, "Al30–H293": 1.66}}, {"eV_higher": 0.21, "net_spin_moment_mu_B": 0, "new_bonds_angstrom": {"Al16–Si221": 2.45, "N31–H293": 1.01}, "broken_bonds_angstrom": {"N9–Si221": 2.97, "Al16–N31": 3.2}}, {"eV_higher": 0.55, "net_spin_moment_mu_B": 0, "new_bonds_angstrom": {"N15–H293": 1.05, "Ga29–H162": 1.64, "Ga29–N173": 2.25, "H162–Si209": 1.77}, "broken_bonds_angstrom": {"N15–H162": 2.71, "Ga29–N44": 3.43}}, {"eV_higher": 0.61, "net_spin_moment_mu_B": 0, "new_bonds_angstrom": {"Ga46–H293": 1.78, "Ga54–H293": 1.85, "Ga60–H293": 1.79}}, {"eV_higher": 0.72, "net_spin_moment_mu_B": 0, "new_bonds_angstrom": {"Ga17–H293": 1.83, "Al22–H293": 1.77, "Ga24–H293": 1.76}}, {"eV_higher": 0.76, "net_spin_moment_mu_B": 0, "new_bonds_angstrom": {"Al16–H293": 1.73, "Ga17–H293": 1.89, "Ga18–H293": 1.8}}]}}], "agreement_of_the_functionals": {"formation_energies_of_one_sign": "3 of 3"}, "run_times": ["r²SCAN relaxation in our DFT code, 21 runs (292 to 293 atoms): 58 to 570 s each on 16 vCPUs (AMD EPYC, Intel Xeon, Intel Xeon 6975P-C).", "search of the defect's forms with the learned potential PET-MAD, 2 runs (293 atoms): 488 to 659 s each on 16 vCPUs (AMD EPYC).", "r²SCAN single point with a search for lower states in our DFT code, 4 runs (292 to 293 atoms): 122 to 683 s each on 16 vCPUs (AMD EPYC, Intel Xeon).", "r²SCAN rough single points on the proposed forms in our DFT code, 5 runs (293 atoms): 88 to 248 s each on 16 vCPUs (AMD EPYC, AMD EPYC 9755, Intel Xeon).", "relaxations with a learned potential, and not DFT, 6 runs (293 atoms): 10 to 15 s each on one shared H100.", "HSE06 relaxation in our DFT code, 4 runs (292 to 293 atoms): 333 to 659 s each on 16 vCPUs (AMD EPYC, Intel Xeon, Intel Xeon 6975P-C).", "HSE06 single point with a search for lower states in our DFT code (292 atoms): 37 s on one H200.", "HSE06 relaxation in our DFT code, 3 runs (293 atoms): 489 to 901 s each on 32 vCPUs (AMD EPYC, AMD EPYC 9755, Intel Xeon).", "HSE06 single point with a search for lower states in our DFT code, 3 runs (293 atoms): 663 to 1,276 s each on 32 vCPUs (AMD EPYC, Intel Xeon).", "HISS single point with a search for lower states in our DFT code, 3 runs (293 atoms): 57 to 67 s each on one H100.", "HISS single point with a search for lower states in our DFT code (292 atoms): 59 s on one H200.", "TASK single point with a search for lower states in our DFT code, 3 runs (293 atoms): 13 to 22 s each on one H100.", "TASK single point with a search for lower states in our DFT code (292 atoms): 134 s on 16 vCPUs (AMD EPYC).", "HSE06 single point with a search for lower states in our DFT code, 2 runs (293 atoms): 37 to 42 s each on one H100.", "HSE06 relaxation in our DFT code (584 atoms): 32 s on one H200.", "HSE06 relaxation in our DFT code, 3 runs (585 atoms): 44 to 73 s each on one H100."]}